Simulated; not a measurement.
{"property": "hyperfine couplings of a paramagnetic defect, as ESR and ENDOR would see them", "host": "wurtzite GaN", "formula": "GaN", "defect": "As on a site of N next to an interstitial Be", "symbol": "As_N–Be_i", "charge": 1, "spin_S": "1/2", "method": "Every coupling is calculated by DFT, and not measured, in the plane-wave PAW program VASP 6.6.1 (a patched build), with the tensors as in Szász, Hornos, Marsman and Gali (Phys. Rev. B 88, 075202). Each is under its method's name: the screened hybrid HSE06; DD-PBE0, an unscreened hybrid with a share of 1/ε∞ = 0.184 of exact exchange (with ε∞ from r²SCAN in our DFT code); the meta-GGA r²SCAN; or the GGA PBEsol. With less exact exchange a trapped carrier tends to spread further. The cell has 156 sites, on r²SCAN's lattice from our DFT code, with one mean-value k-point, a cutoff of 405 eV and the PAW files As_GW, Be_sv, Ga_d_GW and N. The starting structure and the spin came from an earlier search over sites, shapes and spins, in r²SCAN and HSE06 in our DFT code. HSE06 relaxed it at that spin, aiming at forces under 0.05 eV/Å. Each method was then made self-consistent at that one structure and spin, from HSE06's orbitals. To show the one k-point's error, which is probably smaller in the hybrids, PBEsol was also run on a 2×2×2 Monkhorst–Pack mesh. The contact term includes VASP's perturbative term for the core's polarisation at N, which VASP finds with a GGA's potential in every method. It leaves out the frozen core's polarisation at As and Ga. The calculation is scalar-relativistic, with no spin–orbit coupling, and so has no g shift and no orbital term. It has no vibrations either. Nuclear spins, moments and abundances are from EasySpin's table, after Stone (IAEA INDC(NDS)-0658 and 0650).", "lab_check": "For nuclei other than transition-metal guests' own, the method passed its check against 73 measured couplings of 45 centres: HSE06's median error in a coupling's size was 7%, with 65 within 30%. DD-PBE0's was 7%, r²SCAN's 10% and PBEsol's 19%. HSE06's median error in 16 measured quadrupole couplings' sizes was 8%, and 58 of 71 centres had the point group of their source's model. Signs weren't checked, and many of the measured values were read from abstracts or from others' tables. Another 8 measured centres have no finished calculation.", "known_error": "In tests in HSE06 on a few centres, the largest coupling of the atom with the most spin changed by up to 7% in a cell twice as large (5 centres, in SiC, AlN, Si₃N₄ and HfO₂), by up to 3% with a higher cutoff and finer grids (9 centres), and by under 1% when relaxed further (10). In the first two of those tests, weaker couplings changed by up to 11% and 6%. All of those were at the Γ point. For five more centres in smaller cells of InGaZnO₄, In₂O₃ and ZnO, three of them at a mean-value point, the higher cutoff and finer grids changed none by over 4%. In narrower gaps the spin reaches further, and the errors are larger: for Se⁺ in Si, in PBEsol, 512 sites on a mesh changed the nearest Si's coupling by about 20%, and a weaker one by over a factor of two. Each PAW file was tested on a few small radicals or free ions, against all-electron X2C in PySCF in the same functional, with the coupling's operator by our own code. Each isotope below has VASP's error in a for the worst test with s-like spin, and for the worst with pure p or d spin, whose a comes from polarisation alone, where there was such a test. Those errors are percentages of the all-electron HSE06 value, and a positive one lies on the side away from zero. With p or d spin, much of r²SCAN's and PBEsol's difference from HSE06 in a is this error in the core's treatment, so b and the atoms' spins compare the functionals more fairly. The field gradients weren't tested in that way. Quadrupole couplings of B, Zn, Ga, Ge and In may be somewhat off. Searching 61 defects again, with three times the random moves, found a lower state at 7 of their 183 stable charges (4%).", "definitions": "Couplings are for H = S·A·I, with the state's whole spin S, and include the sign of the isotope's magnetic moment. The isotropic part a is the contact term. The axial part b is half of the dipolar principal value of largest size, so an axial tensor has a + 2b along its axis and a − b across it. At g = 2, 28.0 MHz splits a line by 1 mT. Vzz is the electric field gradient's principal value of largest size, and η is |Vxx − Vyy|/|Vzz|. In the methods other than HSE06, b and Vzz are from the principal values whose axes lie nearest to HSE06's. An atom's spin is the net spin, in electrons, of all the space that is nearer to it than to any other atom, so a vacancy's is shared among its neighbours. The parts by angular momentum are those within its PAW sphere, which misses much of a diffuse orbital and can take in some of a neighbour's. Places are in Å from the defect's middle. They and the axes are in the Cartesian frame of the primitive cell below. A small v is a vacancy.", "notes": ["In the search this charge was never the lowest, at any Fermi level in the gap, so it would be seen only out of equilibrium, as after light or irradiation.", "The quadrupole coupling of Be may be somewhat too large, through its PAW file.", "In r²SCAN the a of Be is a little rough. "], "structure_in_HSE06": {"in_words": "One Be lies between the sites, with 2 N at 1.73 Å, 1 As at 2.15 Å and 5 Ga at 2.22 to 2.45 Å. One As lies on a 4-fold site of N, with 1 Be at 2.15 Å and 4 Ga at 2.28 to 2.32 Å. Those two atoms are 2.15 Å apart.", "atoms_as_element_x_y_z_spin": ["Be 0.92 0.53 -0.16 0.35", "As -0.92 -0.53 0.16 0.03", "N 0.82 2.21 0.25 0.05", "N 2.32 -0.39 0.25 0.05", "Ga 2.54 1.47 1.03 0.00", "Ga -2.76 -1.59 1.00 0.02", "Ga -0.84 -0.48 -2.13 0.03", "Ga 0.94 -1.62 1.01 0.01", "Ga -0.93 1.62 1.01 0.01", "Ga 0.76 2.20 -1.85 0.06", "Ga 2.29 -0.45 -1.85 0.06"]}, "spin_on_all_atoms_by_element": {"HSE06": {"As": 0.03, "Be": 0.35, "Ga": 0.26, "N": 0.37}, "DD-PBE0": {"As": 0.03, "Be": 0.33, "Ga": 0.27, "N": 0.38}, "r²SCAN": {"As": 0.02, "Be": 0.32, "Ga": 0.26, "N": 0.4}, "PBEsol": {"As": 0.02, "Be": 0.22, "Ga": 0.3, "N": 0.46}, "PBEsol on the mesh": {"As": 0.02, "Be": 0.23, "Ga": 0.3, "N": 0.46}}, "isotopes": {"⁹Be": {"I": "3/2", "γ/2π_MHz/T": -5.983, "Q_barn": 0.0529, "natural_abundance_percent": 100.0, "tests_on_radicals": {"with s-like spin": {"all_electron_a_in_HSE06_MHz": -180, "VASP's_error_percent": {"HSE06": 0, "r²SCAN": -8, "PBEsol": 1}}, "VASP's_error_in_b_in_HSE06_percent": -4}}, "⁷⁵As": {"I": "3/2", "γ/2π_MHz/T": 7.315, "Q_barn": 0.314, "natural_abundance_percent": 100.0, "tests_on_radicals": {"with s-like spin": {"all_electron_a_in_HSE06_MHz": 1127, "VASP's_error_percent": {"HSE06": 2, "r²SCAN": -3, "PBEsol": 3}}, "with pure p spin": {"all_electron_a_in_HSE06_MHz": -25.0, "VASP's_error_percent": {"HSE06": 43, "r²SCAN": 218, "PBEsol": -30}}, "VASP's_error_in_b_in_HSE06_percent": 1}}, "⁶⁹Ga": {"I": "3/2", "γ/2π_MHz/T": 10.248, "Q_barn": 0.171, "natural_abundance_percent": 60.108, "tests_on_radicals": {"with s-like spin": {"all_electron_a_in_HSE06_MHz": 1783, "VASP's_error_percent": {"HSE06": -1, "r²SCAN": -3, "PBEsol": 0}}, "with pure p spin": {"all_electron_a_in_HSE06_MHz": -310, "VASP's_error_percent": {"HSE06": 22, "r²SCAN": 31, "PBEsol": 5}}, "VASP's_error_in_b_in_HSE06_percent": -2}}, "¹⁴N": {"I": "1", "γ/2π_MHz/T": 3.078, "Q_barn": 0.02044, "natural_abundance_percent": 99.632, "tests_on_radicals": {"with s-like spin": {"all_electron_a_in_HSE06_MHz": 127, "VASP's_error_percent": {"HSE06": 2, "r²SCAN": 13, "PBEsol": 5}}, "with pure p spin": {"all_electron_a_in_HSE06_MHz": 26.2, "VASP's_error_percent": {"HSE06": 6, "r²SCAN": 67, "PBEsol": 22}}, "VASP's_error_in_b_in_HSE06_percent": 3}}}, "about_the_shells": "No symmetry was imposed on the runs. The approximate point group has those of the crystal's operations that keep the nearby atoms within 0.07 Å (0.2 Å in a flexible network, if its bonds match), and the main spins and their couplings within 15%, in HSE06 or on a mesh if one was run. Spins and tensors are averaged over it, since the supercell and its k-point often have less symmetry than the defect. Where they split like nuclei by more than that, the group found is too low. A shell is the nuclei of one element that lie about as far from the defect's middle and whose principal values match within about 5% of the largest, by symmetry or by chance. Its values are their mean, and its place, neighbours and axis are those of one of them. Only the defect's own atoms, those with the most spin and the most strongly coupled are given, and none that lies nearly as close to the defect's image in the next cell. The values are for one frozen structure, whose spin can be gathered on fewer atoms than ESR finds. A real centre that hops or tunnels between like distortions shows their average, and one on another of the host's sites may differ.", "approximate_point_group": "Cs", "shells": [{"nucleus": "⁹Be", "count": 1, "role": "the defect's own and the one with the most spin in HSE06", "place_Å": "0.92 0.53 -0.16", "neighbours": "2 N at 1.73 Å, 1 As at 2.15 Å and 5 Ga at 2.22 to 2.45 Å", "spin_on_each_atom": {"HSE06": 0.347, "DD-PBE0": 0.33, "r²SCAN": 0.317, "PBEsol": 0.224, "PBEsol on the mesh": 0.225}, "spin_in_its_sphere_in_HSE06": {"s": 0.051, "p": 0.121}, "isotropic_a_MHz": {"HSE06": -71.5, "DD-PBE0": -68.1, "r²SCAN": -67.9, "PBEsol": -45.6, "PBEsol on the mesh": -46.1}, "axial_b_MHz": {"HSE06": -4.63, "DD-PBE0": -4.39, "r²SCAN": -4.14, "PBEsol": -2.92, "PBEsol on the mesh": -2.94}, "principal_values_in_HSE06_MHz": [-80.8, -66.9, -66.9], "axis_of_b_in_HSE06": "0.05 0.03 1.00", "quadrupole_coupling_eQVzz/h_MHz": {"HSE06": 0.48, "DD-PBE0": 0.45, "r²SCAN": 0.42, "PBEsol": 0.45, "PBEsol on the mesh": 0.43}, "η_in_HSE06": 0.25}, {"nucleus": "⁷⁵As", "count": 1, "role": "the defect's own", "place_Å": "-0.92 -0.53 0.16", "from_the_nearest_atom_with_the_most_spin_Å": 2.15, "neighbours": "1 Be at 2.15 Å and 4 Ga at 2.28 to 2.32 Å", "spin_on_each_atom": {"HSE06": 0.027, "DD-PBE0": 0.026, "r²SCAN": 0.021, "PBEsol": 0.019, "PBEsol on the mesh": 0.019}, "spin_in_its_sphere_in_HSE06": {"s": 0.002, "p": 0.003, "d": 0.007}, "isotropic_a_MHz": {"HSE06": 51.2, "DD-PBE0": 54.9, "r²SCAN": 64.7, "PBEsol": 64.4, "PBEsol on the mesh": 61.2}, "axial_b_MHz": {"HSE06": 6.39, "DD-PBE0": 5.98, "r²SCAN": 5.02, "PBEsol": 3.99, "PBEsol on the mesh": 4.27}, "principal_values_in_HSE06_MHz": [64.0, 47.0, 42.7], "axis_of_b_in_HSE06": "-0.12 -0.07 0.99", "quadrupole_coupling_eQVzz/h_MHz": {"HSE06": -16.9, "DD-PBE0": -15.3, "r²SCAN": -13.9, "PBEsol": -6.64, "PBEsol on the mesh": -6.64}, "η_in_HSE06": 0.38}, {"nucleus": "⁶⁹Ga", "count": 1, "place_Å": "-2.76 -1.59 1.00", "from_the_nearest_atom_with_the_most_spin_Å": 4.4, "neighbours": "3 N at 1.92 Å and 1 As at 2.28 Å", "spin_on_each_atom": {"HSE06": 0.021, "DD-PBE0": 0.021, "r²SCAN": 0.021, "PBEsol": 0.016, "PBEsol on the mesh": 0.016}, "spin_in_its_sphere_in_HSE06": {"s": 0.007, "p": 0.009, "d": 0.002}, "isotropic_a_MHz": {"HSE06": 142, "DD-PBE0": 146, "r²SCAN": 163, "PBEsol": 144, "PBEsol on the mesh": 135}, "axial_b_MHz": {"HSE06": 6.61, "DD-PBE0": 6.19, "r²SCAN": 5.99, "PBEsol": 3.47, "PBEsol on the mesh": 3.72}, "principal_values_in_HSE06_MHz": [155, 136, 135], "axis_of_b_in_HSE06": "0.85 0.49 -0.18", "quadrupole_coupling_eQVzz/h_MHz": {"HSE06": 29.3, "DD-PBE0": 29.4, "r²SCAN": 28.7, "PBEsol": 31.5, "PBEsol on the mesh": 31.3}, "η_in_HSE06": 0.08}, {"nucleus": "⁶⁹Ga", "count": 2, "place_Å": "2.29 -0.45 -1.85", "from_the_nearest_atom_with_the_most_spin_Å": 2.38, "neighbours": "4 N at 1.94 to 2.10 Å and 1 Be at 2.38 Å", "spin_on_each_atom": {"HSE06": 0.056, "DD-PBE0": 0.055, "r²SCAN": 0.05, "PBEsol": 0.043, "PBEsol on the mesh": 0.042}, "spin_in_its_sphere_in_HSE06": {"s": 0.002, "p": 0.014, "d": 0.017}, "isotropic_a_MHz": {"HSE06": 40.2, "DD-PBE0": 52.0, "r²SCAN": 49.7, "PBEsol": 95.5, "PBEsol on the mesh": 93.7}, "axial_b_MHz": {"HSE06": 18.7, "DD-PBE0": 17.9, "r²SCAN": 17.5, "PBEsol": 12.6, "PBEsol on the mesh": 12.4}, "principal_values_in_HSE06_MHz": [77.5, 22.0, 21.1], "axis_of_b_in_HSE06": "0.77 -0.42 -0.48", "quadrupole_coupling_eQVzz/h_MHz": {"HSE06": 31.1, "DD-PBE0": 30.8, "r²SCAN": 30.3, "PBEsol": 29.6, "PBEsol on the mesh": 29.6}, "η_in_HSE06": 0.19}, {"nucleus": "⁶⁹Ga", "count": 2, "place_Å": "3.96 -1.39 0.85", "from_the_nearest_atom_with_the_most_spin_Å": 3.74, "neighbours": "4 N at 1.92 to 2.01 Å", "spin_on_each_atom": {"HSE06": 0.01, "DD-PBE0": 0.01, "r²SCAN": 0.01, "PBEsol": 0.01, "PBEsol on the mesh": 0.011}, "spin_in_its_sphere_in_HSE06": {"s": 0.003, "p": 0.003, "d": 0.001}, "isotropic_a_MHz": {"HSE06": 58.6, "DD-PBE0": 63.6, "r²SCAN": 75.5, "PBEsol": 76.2, "PBEsol on the mesh": 77.6}, "axial_b_MHz": {"HSE06": 2.4, "DD-PBE0": 2.37, "r²SCAN": 2.41, "PBEsol": 1.81, "PBEsol on the mesh": 1.83}, "principal_values_in_HSE06_MHz": [63.4, 56.3, 56.1], "axis_of_b_in_HSE06": "0.87 -0.44 -0.20", "quadrupole_coupling_eQVzz/h_MHz": {"HSE06": 23.1, "DD-PBE0": 23.2, "r²SCAN": 22.8, "PBEsol": 23.9, "PBEsol on the mesh": 23.8}, "η_in_HSE06": 0.34}, {"nucleus": "⁶⁹Ga", "count": 1, "place_Å": "2.35 1.36 -4.41", "from_the_nearest_atom_with_the_most_spin_Å": 4.56, "neighbours": "4 N at 1.93 to 1.94 Å", "spin_on_each_atom": {"HSE06": 0.009, "DD-PBE0": 0.009, "r²SCAN": 0.009, "PBEsol": 0.01, "PBEsol on the mesh": 0.009}, "spin_in_its_sphere_in_HSE06": {"s": 0.003, "p": 0.003, "d": 0.001}, "isotropic_a_MHz": {"HSE06": 57.1, "DD-PBE0": 63.6, "r²SCAN": 71.7, "PBEsol": 81.4, "PBEsol on the mesh": 74.4}, "axial_b_MHz": {"HSE06": 2.8, "DD-PBE0": 2.82, "r²SCAN": 2.81, "PBEsol": 2.37, "PBEsol on the mesh": 2.34}, "principal_values_in_HSE06_MHz": [62.7, 54.4, 54.2], "axis_of_b_in_HSE06": "0.31 0.18 0.94", "quadrupole_coupling_eQVzz/h_MHz": {"HSE06": -4.38, "DD-PBE0": -4.43, "r²SCAN": -4.56, "PBEsol": -4.9, "PBEsol on the mesh": -4.82}, "η_in_HSE06": 0.54}, {"nucleus": "¹⁴N", "count": 1, "place_Å": "2.41 1.39 -2.48", "from_the_nearest_atom_with_the_most_spin_Å": 2.88, "neighbours": "4 Ga at 1.92 to 1.95 Å", "spin_on_each_atom": {"HSE06": 0.082, "DD-PBE0": 0.08, "r²SCAN": 0.08, "PBEsol": 0.066, "PBEsol on the mesh": 0.068}, "spin_in_its_sphere_in_HSE06": {"s": 0.017, "p": 0.045}, "isotropic_a_MHz": {"HSE06": 52.2, "DD-PBE0": 52.6, "r²SCAN": 54.5, "PBEsol": 48.5, "PBEsol on the mesh": 47.5}, "core's_part_of_a_in_HSE06_MHz": -2.5, "axial_b_MHz": {"HSE06": 3.43, "DD-PBE0": 3.31, "r²SCAN": 3.32, "PBEsol": 2.41, "PBEsol on the mesh": 2.6}, "principal_values_in_HSE06_MHz": [59.1, 48.9, 48.8], "axis_of_b_in_HSE06": "0.68 0.39 -0.61", "quadrupole_coupling_eQVzz/h_MHz": {"HSE06": -0.26, "DD-PBE0": -0.22, "r²SCAN": -0.18, "PBEsol": 0.02, "PBEsol on the mesh": 0.01}, "η_in_HSE06": 0.72}, {"nucleus": "⁶⁹Ga", "count": 1, "place_Å": "3.95 2.28 -1.76", "from_the_nearest_atom_with_the_most_spin_Å": 3.85, "neighbours": "4 N at 1.92 to 1.97 Å", "spin_on_each_atom": {"HSE06": 0.005, "DD-PBE0": 0.006, "r²SCAN": 0.006, "PBEsol": 0.006, "PBEsol on the mesh": 0.006}, "spin_in_its_sphere_in_HSE06": {"s": 0.002, "p": 0.001, "d": 0.001}, "isotropic_a_MHz": {"HSE06": 39.5, "DD-PBE0": 45.6, "r²SCAN": 51.3, "PBEsol": 63.8, "PBEsol on the mesh": 58.0}, "axial_b_MHz": {"HSE06": 1.7, "DD-PBE0": 1.64, "r²SCAN": 1.63, "PBEsol": 1.06, "PBEsol on the mesh": 1.15}, "principal_values_in_HSE06_MHz": [42.9, 38.1, 37.6], "axis_of_b_in_HSE06": "0.50 0.29 0.82", "quadrupole_coupling_eQVzz/h_MHz": {"HSE06": 9.76, "DD-PBE0": 9.65, "r²SCAN": 9.47, "PBEsol": 8.98, "PBEsol on the mesh": 8.98}, "η_in_HSE06": 0.23}], "agreement_between_methods": {"about": "Each is against HSE06. The overlap is 1 − Σ|s − s′|/Σ(|s| + |s′|) over all atoms, and is 1 where their spins are the same. The counts and the mean are over the shells above that have a principal value of 5 MHz or more in HSE06, and the mean is of the changes' sizes, in the principal value whose axis lies nearest to that of HSE06's largest.", "DD-PBE0": {"overlap_of_the_atoms'_spins": 0.97, "shells_with_the_same_sign_of_a": "8 of 8", "same_strongest_shell": true, "mean_change_in_the_largest_principal_value_percent": 7}, "r²SCAN": {"overlap_of_the_atoms'_spins": 0.93, "shells_with_the_same_sign_of_a": "8 of 8", "same_strongest_shell": true, "mean_change_in_the_largest_principal_value_percent": 16}, "PBEsol": {"overlap_of_the_atoms'_spins": 0.77, "shells_with_the_same_sign_of_a": "8 of 8", "same_strongest_shell": true, "mean_change_in_the_largest_principal_value_percent": 29}}, "host_crystal": {"space_group": "P6_3mc", "primitive_cell_Å": ["3.1839 0.0000 0.0000", "-1.5920 2.7574 0.0000", "0.0000 0.0000 5.1846"], "supercell_matrix": [[3, -1, 1], [-2, -3, 2], [1, -2, -2]], "nearest_image_Å": 12.6}, "run_times": ["a rough start in PBEsol or PBEsol+U, an HSE06 relaxation, and the couplings in HSE06 and then in the three other methods, and in PBEsol on a mesh, in VASP (157 atoms): 21,643 s on 32 vCPUs (AMD EPYC)."]}